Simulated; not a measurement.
{"formula": "CaZn2P2", "space_group": "P-3m1", "property": "an insulator's quasiparticle gap, as photoemission measures it", "method": {"name": "G₀W₀, starting from the crystal as relaxed in r²SCAN", "program": "dft", "settings": {"start": "r²SCAN"}, "as_run": ["G₀W₀ from r²SCAN, by the DFT code, on the structure that r²SCAN relaxed in the DFT code, with the screening's full dependence on frequency and without spin–orbit coupling or phonons."], "by_quantity": ["band gap, least direct gap: G₀W₀ from r²SCAN"], "in_general": "One step of many-body perturbation theory corrects a starting functional's band edges for screened exchange and correlation. Excitons, phonons and spin–orbit coupling, which usually lower absorption edges, are left out. Started from r²SCAN it averaged 0.1 eV above 24 simple solids' measured gaps, and started from HSE06 0.3, scattering by 0.2. From r²SCAN, shallow filled d levels left gaps too narrow, by 1.4 eV in CuCl and 0.5 in ZnO, probably partly because our basis is incomplete. The DFT code calculates the quasiparticle levels. Our own scripts extrapolate them in plane waves and k-points, interpolate the corrections onto the crystal's denser bands, and for heavy atoms may estimate spin–orbit coupling from its effect in r²SCAN."}, "notes": ["G₀W₀ from r²SCAN, by the DFT code, on the structure that r²SCAN relaxed in the DFT code, with the screening's full dependence on frequency and without spin–orbit coupling or phonons."], "values": {"band_gap_by_G₀W₀_from_r²SCAN_in_eV": 1.77, "least_direct_gap_by_G₀W₀_from_r²SCAN_in_eV": 2.04, "excess_of_the_least_direct_gap_over_the_band_gap_by_G₀W₀_from_r²SCAN_in_eV": 0.27}, "structure": {"cell": {"a": 4.013, "c": 6.812}, "sites": [["Ca", "1a", 0, 0, 0], ["Zn", "2d", "1/3", "2/3", 0.3668], ["P", "2d", "1/3", "2/3", 0.7367]], "relaxed_in": "r²SCAN", "starting_structure": "a measured one from the Crystallography Open Database"}, "notes_on_the_results": {"notes": ["Band gap by G₀W₀: 1.77 eV, indirect, from Γ to M. The least direct gap is 2.04 eV, at Γ.", "In r²SCAN, G₀W₀'s two edge states lie 1.12 eV apart. With bare exact exchange in place of r²SCAN's exchange and correlation they would lie 6.7 eV apart, so screening takes back 4.9 eV. The quasiparticles' weights Z are 0.77 at the top and 0.79 at the bottom.", "Convergence: 144 k-points, with the screening and the empty bands cut off at 100 eV, give an unconverged 1.69 eV. Extrapolating the mesh, from 72 and 144 points, changes that by +0.02 eV. Extrapolating the basis, by runs with harder PAW files and cutoffs of up to 400 eV on a coarser mesh, and by a remainder that is fitted to higher cutoffs in small cells, changes it by +0.06 eV. The numerical error is about ±0.06 eV, mostly from the basis.", "Spin–orbit coupling changes r²SCAN's gap by under 0.02 eV."], "on_the_method": {"caveats": ["The numerical error is about ±0.06 eV, mostly from the basis."], "uncertainty_of_the_calculation": {"band gap": "0.06 eV"}}}, "run_times": {"this_calculation": ["G₀W₀@r²SCAN quasiparticle energies with their ground state, 5 runs (5 atoms): from 7 s (2×2×2 k-mesh, 238 bands, 100 eV screening cutoff) to 33 s (144 k-points, 238 bands, 100 eV screening cutoff) on 4 vCPUs (AMD EPYC), summing to 88 s.", "G₀W₀@r²SCAN quasiparticle energies with their ground state (5 atoms, 2×2×2 k-mesh, 1,756 bands, 400 eV screening cutoff): 14 s on 16 vCPUs (AMD EPYC).", "r²SCAN single point with band energies (5 atoms, 144 k-points, bands at 26 k-points): 2 s on 4 vCPUs (AMD EPYC 9R45).", "r²SCAN+SOC single point with band energies (5 atoms, 144 k-points, with a search for the band edges over many further k-points): 8 s on 4 vCPUs (Intel Xeon Platinum 8488C).", "Together these used 10 vCPU-minutes."]}}